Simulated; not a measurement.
{"property": "hyperfine couplings of a paramagnetic defect, as ESR and ENDOR would see them", "host": "silicon", "formula": "Si", "defect": "Sn on a site of Si next to a vacancy of Si", "symbol": "Sn_Si–v_Si", "charge": 0, "spin_S": "1", "method": "Every coupling is calculated by DFT, and not measured, in the plane-wave PAW program VASP 6.6.1 (a patched build), with the tensors as in Szász, Hornos, Marsman and Gali (Phys. Rev. B 88, 075202). Each is under its method's name: the screened hybrid HSE06; DD-PBE0, an unscreened hybrid with a share of 1/ε∞ = 0.089 of exact exchange (with ε∞ from HSE06 in our DFT code); the meta-GGA r²SCAN; or the GGA PBEsol. With less exact exchange a trapped carrier tends to spread further. The cell has 216 sites, on r²SCAN's lattice from our DFT code, with the Γ point alone, a cutoff of 400 eV and the PAW files Si_GW and Sn_d_GW. The starting structure and the spin came from an earlier search over sites, shapes and spins, in r²SCAN and HSE06 in our DFT code. HSE06 relaxed it at that spin, aiming at forces under 0.05 eV/Å. Each method was then made self-consistent at that one structure and spin, from HSE06's orbitals. To show the one k-point's error, which is probably smaller in the hybrids, PBEsol was also run on a 2×2×2 Monkhorst–Pack mesh. It leaves out the frozen core's polarisation at Si and Sn. The calculation is scalar-relativistic, with no spin–orbit coupling, and so has no g shift and no orbital term. It has no vibrations either. Nuclear spins, moments and abundances are from EasySpin's table, after Stone (IAEA INDC(NDS)-0658 and 0650).", "lab_check": "For nuclei other than transition-metal guests' own, the method passed its check against 73 measured couplings of 45 centres: HSE06's median error in a coupling's size was 7%, with 65 within 30%. DD-PBE0's was 7%, r²SCAN's 10% and PBEsol's 19%. HSE06's median error in 16 measured quadrupole couplings' sizes was 8%, and 58 of 71 centres had the point group of their source's model. Signs weren't checked, and many of the measured values were read from abstracts or from others' tables. Another 8 measured centres have no finished calculation.", "known_error": "In tests in HSE06 on a few centres, the largest coupling of the atom with the most spin changed by up to 7% in a cell twice as large (5 centres, in SiC, AlN, Si₃N₄ and HfO₂), by up to 3% with a higher cutoff and finer grids (9 centres), and by under 1% when relaxed further (10). In the first two of those tests, weaker couplings changed by up to 11% and 6%. All of those were at the Γ point. For five more centres in smaller cells of InGaZnO₄, In₂O₃ and ZnO, three of them at a mean-value point, the higher cutoff and finer grids changed none by over 4%. In narrower gaps the spin reaches further, and the errors are larger: for Se⁺ in Si, in PBEsol, 512 sites on a mesh changed the nearest Si's coupling by about 20%, and a weaker one by over a factor of two. Each PAW file was tested on a few small radicals or free ions, against all-electron X2C in PySCF in the same functional, with the coupling's operator by our own code. Each isotope below has VASP's error in a for the worst test with s-like spin, and for the worst with pure p or d spin, whose a comes from polarisation alone, where there was such a test. Those errors are percentages of the all-electron HSE06 value, and a positive one lies on the side away from zero. With p or d spin, much of r²SCAN's and PBEsol's difference from HSE06 in a is this error in the core's treatment, so b and the atoms' spins compare the functionals more fairly. The field gradients weren't tested in that way. Quadrupole couplings of B, Zn, Ga, Ge and In may be somewhat off. Searching 61 defects again, with three times the random moves, found a lower state at 7 of their 183 stable charges (4%).", "definitions": "Couplings are for H = S·A·I, with the state's whole spin S, and include the sign of the isotope's magnetic moment. The isotropic part a is the contact term. The axial part b is half of the dipolar principal value of largest size, so an axial tensor has a + 2b along its axis and a − b across it. At g = 2, 28.0 MHz splits a line by 1 mT. Vzz is the electric field gradient's principal value of largest size, and η is |Vxx − Vyy|/|Vzz|. In the methods other than HSE06, b and Vzz are from the principal values whose axes lie nearest to HSE06's. An atom's spin is the net spin, in electrons, of all the space that is nearer to it than to any other atom, so a vacancy's is shared among its neighbours. The parts by angular momentum are those within its PAW sphere, which misses much of a diffuse orbital and can take in some of a neighbour's. Places are in Å from the defect's middle. They and the axes are in the Cartesian frame of the primitive cell below. A small v is a vacancy.", "notes": ["Another state, with S = 0, was relaxed too, and in HSE06 lies 0.09 eV above this one, which is too close to tell which is the ground state.", "In PBEsol on the mesh a level is partly filled, or a filled one lies above an empty one, so there the state isn't a gapped ground state at this spin."], "structure_in_HSE06": {"in_words": "One Sn lies between the sites, with 6 Si at 2.86 Å. A 4-fold site of Si is empty, 1.18 Å from the Sn. A 4-fold site of Si is empty, 1.18 Å from the Sn. The two empty sites are 2.36 Å apart.", "atoms_as_element_x_y_z_spin": ["Sn 0.00 0.00 0.00 -0.03", "Si -0.76 1.95 1.95 0.20", "Si 1.95 -0.76 1.95 0.20", "Si 0.76 -1.95 -1.94 0.20", "Si -1.95 0.76 -1.95 0.20", "Si 1.95 1.95 -0.76 0.20", "Si -1.95 -1.95 0.76 0.20"]}, "spin_on_all_atoms_by_element": {"HSE06": {"Si": 2.03, "Sn": -0.03}, "DD-PBE0": {"Si": 2.0, "Sn": 0.0}, "r²SCAN": {"Si": 2.03, "Sn": -0.03}, "PBEsol": {"Si": 1.97, "Sn": 0.03}, "PBEsol on the mesh": {"Si": 1.97, "Sn": 0.03}}, "isotopes": {"¹¹⁹Sn": {"I": "1/2", "γ/2π_MHz/T": -15.966, "natural_abundance_percent": 8.59, "tests_on_radicals": {"with s-like spin": {"all_electron_a_in_HSE06_MHz": -4108, "VASP's_error_percent": {"HSE06": -2, "r²SCAN": -3, "PBEsol": 4}}, "with pure p spin": {"all_electron_a_in_HSE06_MHz": -1134, "VASP's_error_percent": {"HSE06": -9, "r²SCAN": -22, "PBEsol": 8}}, "VASP's_error_in_b_in_HSE06_percent": 0}}, "²⁹Si": {"I": "1/2", "γ/2π_MHz/T": -8.465, "natural_abundance_percent": 4.6832, "tests_on_radicals": {"with s-like spin": {"all_electron_a_in_HSE06_MHz": -416, "VASP's_error_percent": {"HSE06": 1, "r²SCAN": -5, "PBEsol": 2}}, "with pure p spin": {"all_electron_a_in_HSE06_MHz": -145, "VASP's_error_percent": {"HSE06": 3, "r²SCAN": -15, "PBEsol": 8}}, "VASP's_error_in_b_in_HSE06_percent": -1}}}, "about_the_shells": "No symmetry was imposed on the runs. The approximate point group has those of the crystal's operations that keep the nearby atoms within 0.07 Å (0.2 Å in a flexible network, if its bonds match), and the main spins and their couplings within 15%, in HSE06 or on a mesh if one was run. Spins and tensors are averaged over it, since the supercell and its k-point often have less symmetry than the defect. Where they split like nuclei by more than that, the group found is too low. A shell is the nuclei of one element that lie about as far from the defect's middle and whose principal values match within about 5% of the largest, by symmetry or by chance. Its values are their mean, and its place, neighbours and axis are those of one of them. Only the defect's own atoms, those with the most spin and the most strongly coupled are given, and none that lies nearly as close to the defect's image in the next cell. The values are for one frozen structure, whose spin can be gathered on fewer atoms than ESR finds. A real centre that hops or tunnels between like distortions shows their average, and one on another of the host's sites may differ.", "approximate_point_group": "D3d", "shells": [{"nucleus": "¹¹⁹Sn", "count": 1, "role": "the defect's own", "place_Å": "0.00 0.00 0.00", "from_the_nearest_atom_with_the_most_spin_Å": 2.86, "neighbours": "6 Si at 2.86 Å", "spin_on_each_atom": {"HSE06": -0.027, "DD-PBE0": 0.003, "r²SCAN": -0.034, "PBEsol": 0.028, "PBEsol on the mesh": 0.029}, "spin_in_its_sphere_in_HSE06": {"s": -0.025, "p": -0.064, "d": 0.053, "f": 0.001}, "isotropic_a_MHz": {"HSE06": 563, "DD-PBE0": 340, "r²SCAN": 396, "PBEsol": 176, "PBEsol on the mesh": 202}, "axial_b_MHz": {"HSE06": -8.01, "DD-PBE0": -5.16, "r²SCAN": -5.43, "PBEsol": -2.87, "PBEsol on the mesh": -3.03}, "principal_values_in_HSE06_MHz": [571, 571, 547], "axis_of_b_in_HSE06": "0.58 0.58 0.58"}, {"nucleus": "²⁹Si", "count": 6, "role": "the one with the most spin in HSE06", "place_Å": "0.76 -1.95 -1.94", "neighbours": "3 Si at 2.35 to 2.40 Å and 1 Sn at 2.86 Å", "spin_on_each_atom": {"HSE06": 0.195, "DD-PBE0": 0.173, "r²SCAN": 0.184, "PBEsol": 0.145, "PBEsol on the mesh": 0.161}, "spin_in_its_sphere_in_HSE06": {"s": 0.017, "p": 0.072}, "isotropic_a_MHz": {"HSE06": -73.0, "DD-PBE0": -63.5, "r²SCAN": -75.1, "PBEsol": -58.2, "PBEsol on the mesh": -64.1}, "axial_b_MHz": {"HSE06": -11.4, "DD-PBE0": -10.0, "r²SCAN": -10.6, "PBEsol": -8.08, "PBEsol on the mesh": -8.99}, "principal_values_in_HSE06_MHz": [-95.9, -61.7, -61.5], "axis_of_b_in_HSE06": "0.59 -0.57 -0.57"}, {"nucleus": "²⁹Si", "count": 12, "place_Å": "-4.78 3.42 -2.05", "from_the_nearest_atom_with_the_most_spin_Å": 3.89, "neighbours": "4 Si at 2.35 to 2.36 Å", "spin_on_each_atom": {"HSE06": 0.019, "DD-PBE0": 0.019, "r²SCAN": 0.02, "PBEsol": 0.019, "PBEsol on the mesh": 0.02}, "spin_in_its_sphere_in_HSE06": {"s": 0.001, "p": 0.008, "d": 0.001}, "isotropic_a_MHz": {"HSE06": -4.12, "DD-PBE0": -3.5, "r²SCAN": -4.93, "PBEsol": -3.02, "PBEsol on the mesh": -5.72}, "axial_b_MHz": {"HSE06": -1.4, "DD-PBE0": -1.4, "r²SCAN": -1.42, "PBEsol": -1.32, "PBEsol on the mesh": -1.3}, "principal_values_in_HSE06_MHz": [-6.93, -2.76, -2.68], "axis_of_b_in_HSE06": "-0.59 0.61 -0.53"}, {"nucleus": "²⁹Si", "count": 6, "place_Å": "4.72 4.72 -0.69", "from_the_nearest_atom_with_the_most_spin_Å": 3.92, "neighbours": "4 Si at 2.36 to 2.39 Å", "spin_on_each_atom": {"HSE06": 0.013, "DD-PBE0": 0.013, "r²SCAN": 0.013, "PBEsol": 0.012, "PBEsol on the mesh": 0.014}, "spin_in_its_sphere_in_HSE06": {"s": 0.001, "p": 0.005}, "isotropic_a_MHz": {"HSE06": -3.96, "DD-PBE0": -3.6, "r²SCAN": -4.77, "PBEsol": -3.57, "PBEsol on the mesh": -5.23}, "axial_b_MHz": {"HSE06": -0.94, "DD-PBE0": -0.92, "r²SCAN": -0.96, "PBEsol": -0.82, "PBEsol on the mesh": -0.83}, "principal_values_in_HSE06_MHz": [-5.85, -3.06, -2.98], "axis_of_b_in_HSE06": "0.60 0.60 -0.52"}], "zero_field_splitting": {"about": "It's for H = D(Sz² − S(S+1)/3) + E(Sx² − Sy²), and has only the electrons' magnetic dipole interaction, in one spin-polarised determinant. That leaves out spin–orbit coupling, which matters beside heavier atoms, or where two spins share one atom or a diatomic. It isn't corrected for spin contamination, which can change it by tens of per cent. A D or an E under about 150 MHz can be wholly the supercell's, and where E is near D/3, D's sign means little. Unless symmetry makes it zero, a small E beside a large D is rough, and is given only as a bound. It missed its check against 8 measured centres in diamond, SiC and h-BN: HSE06's median error in D's size was 42%, with 6 too large, and PBEsol's was 23%.", "D_MHz": {"HSE06": 272, "DD-PBE0": 188, "r²SCAN": 233, "PBEsol": 135}, "size_of_E_MHz": {"HSE06": 0, "DD-PBE0": 0, "r²SCAN": 0, "PBEsol": 0}}, "agreement_between_methods": {"about": "Each is against HSE06. The overlap is 1 − Σ|s − s′|/Σ(|s| + |s′|) over all atoms, and is 1 where their spins are the same. The counts and the mean are over the shells above that have a principal value of 5 MHz or more in HSE06, and the mean is of the changes' sizes, in the principal value whose axis lies nearest to that of HSE06's largest.", "DD-PBE0": {"overlap_of_the_atoms'_spins": 0.93, "shells_with_the_same_sign_of_a": "4 of 4", "same_strongest_shell": true, "mean_change_in_the_largest_principal_value_percent": 17}, "r²SCAN": {"overlap_of_the_atoms'_spins": 0.96, "shells_with_the_same_sign_of_a": "4 of 4", "same_strongest_shell": true, "mean_change_in_the_largest_principal_value_percent": 14}, "PBEsol": {"overlap_of_the_atoms'_spins": 0.85, "shells_with_the_same_sign_of_a": "4 of 4", "same_strongest_shell": true, "mean_change_in_the_largest_principal_value_percent": 30}}, "host_crystal": {"space_group": "Fd-3m", "primitive_cell_Å": ["0.0000 2.7221 -2.7221", "-2.7221 -2.7221 0.0000", "0.0000 2.7221 2.7221"], "supercell_matrix": [[-3, -6, -3], [-3, 0, 3], [-3, 0, -3]], "nearest_image_Å": 16.3}, "run_times": ["a rough start in PBEsol or PBEsol+U, an HSE06 relaxation, and the couplings in HSE06 and then in the three other methods, and in PBEsol on a mesh, in VASP (215 atoms): 12,446 s on 32 vCPUs (AMD EPYC).", "a rough start in PBEsol or PBEsol+U and an HSE06 relaxation of the other state, in VASP (215 atoms): 6,906 s on 32 vCPUs (Intel Xeon)."]}